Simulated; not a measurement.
{"formula": "PaMo5O16", "space_group": "P2", "property": "magnetic ground state among collinear orders", "method": {"name": "r²SCAN+U (U = 2.7 eV on Mo)", "program": "dft", "known_error": "On oxides and halides with a U in our tests, it told rightly whether a magnet has a net moment or is an antiferromagnet in 158 of 184, missed measured ordered moments by 0.3 μB on average, and gave an order to 10 of 11 that really have none."}, "notes": ["The moments are spins alone, and a site's is that within a sphere whose radius is about 0.4 of its atom's shortest bond. That holds only a third to three quarters of a 4d or 5d ion's spin.", "A label such as Mo1 counts that element's sites, in the structure's order.", "The values with spin–orbit coupling rest on a further run, with no atom moved and the spins started along c. All the others leave it out.", "Few compounds of Pa have been made, so a missing competing phase is likelier than usual.", "The gap in r²SCAN+U may be too narrow, but a U on Mo or W can also open a gap in a crystal that is really a metal.", "A U can give moments to a compound with one d electron that really has none, as it does the metal SrVO₃, and VO₂, whose ions really pair."], "caution": "Some of these results are doubtful; see the notes after them.", "values": {"magnetic_order": "antiferromagnetic", "kind_of_order_is_decided_in_this_method": true, "net_moment_μB_per_formula_unit": 0.0, "site_moments_μB": {"Pa": [0.03, -0.03], "Mo1": [0.43, -0.43], "Mo3": [0.37, -0.37], "O2": [0.07, -0.07], "O6": [0.06, -0.06], "O9": [0.03, -0.03]}, "with_spin_orbit": {"sizes_of_spin_moments_μB": {"Mo": {"from": 0.02, "to": 0.43}}}, "without_it_on_the_same_k_points": {"sizes_of_spin_moments_μB": {"Mo": {"from": 0.02, "to": 0.43}}}, "list_of_orders": [{"order": "the ground state's order (spins opposed in none of the Mo1–Mo3 pairs at 3.69 Å, none of the Mo1–Mo1 pairs at 4.15 Å, all of the Mo3–Mo3 pairs at 4.99 Å and all at 5.31 Å)", "energy_meV_per_magnetic_atom": -28}, {"order": "spins opposed in none of the Mo1–Mo3 pairs at 3.69 Å, none of the Mo1–Mo1 pairs at 4.15 Å, none of the Mo3–Mo3 pairs at 4.99 Å and all at 5.31 Å", "energy_meV_per_magnetic_atom": -28}, {"order": "spins opposed in none of the Mo1–Mo3 pairs at 3.69 Å, all of the Mo1–Mo1 pairs at 4.15 Å, all of the Mo3–Mo3 pairs at 4.99 Å and all at 5.31 Å", "energy_meV_per_magnetic_atom": -28}, {"order": "spins opposed in all of the Mo1–Mo3 pairs at 3.69 Å, none of the Mo1–Mo1 pairs at 4.15 Å, none of the Mo3–Mo3 pairs at 4.99 Å and all at 5.31 Å", "energy_meV_per_magnetic_atom": -24}, {"order": "parallel spins", "energy_meV_per_magnetic_atom": 0}]}, "structure": {"cell": {"a": 7.214, "b": 4.153, "c": 9.869, "beta": 91.21}, "sites": [["Pa", "1a", 0, 0.0008, 0], ["Mo", "1c", 0.5, 0.8903, 0], ["Mo", "2e", 0.2557, 0.8992, 0.3226], ["Mo", "2e", 0.2429, 0.1004, 0.6857], ["O", "1a", 0, 0.5008, 0], ["O", "1c", 0.5, 0.4818, 0], ["O", "2e", -0.0073, -0.0004, 0.7529], ["O", "2e", 0.1903, 0.9915, 0.4954], ["O", "2e", 0.2534, 0.4892, 0.3184], ["O", "2e", 0.241, 0.5078, 0.6824], ["O", "2e", 0.2906, 0.9815, 0.1232], ["O", "2e", 0.2868, 1.0005, 0.8784], ["O", "2e", 0.5019, 0.9875, 0.3474]], "relaxed_in": "r²SCAN+U (U = 2.7 eV on Mo)", "starting_structure": "a guess, made by putting other elements into another crystal's structure, and relaxing or resizing it with learned potentials"}, "ground_state": {"method": "r²SCAN+U", "program": "dft", "energy_above_hull_meV_per_atom": 0}, "notes_on_the_results": {"notes": ["By their coarse meshes of k-points, the list's energies can be several meV off.", "Spins are parallel out to 4.86 Å, and opposed in all of the Mo3–Mo3 pairs at 5.02 Å and in all at 5.27 Å. The spins form (001) layers 3.1 to 3.7 Å apart, three up and three down.", "This is the lowest state found from 18 collinear starts. The list's distances and energies, per magnetic atom, are from rougher runs with fewer k-points, on the structure relaxed from parallel spins. With the two compared states relaxed and with the full k-points, this state lies 32 meV per magnetic atom below parallel spins. The list leaves out further states, from −28 up. The atoms that count as magnetic here are 3/5 of the Mo.", "The electrons with a U may settle in several states, and this is the lowest that a search found in this cell."]}}